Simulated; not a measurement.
{"material": "bilayer CdInGaS₄", "family": "van der Waals bilayers", "design": {"layer": "CdInGaS4"}, "joint": "bilayer CdInGaS₄", "method": "Two layers in vacuum, at 0 K, with their atoms and lattice relaxed in r²SCAN+rVV10 (PAW, 500 eV, and 700 eV for the lattice). They are also pressed up to 1.2 Å closer and relaxed again, and the lower minimum is kept. Stiffnesses are those between the layers' centres of mass, with each plane of atoms free to move as a whole, and that for shear is the mean of two directions. The parted layers keep the joint's lattice. Where a crystal has two unlike gaps that alternate, only one is calculated. Band gaps are found on a k-mesh, where any spin–orbit shift is r²SCAN's, and any shift to HSE06 is interpolated from a mesh that may be coarser. Energies and forces have no spin–orbit coupling or dipole correction. No other stacking, magnetic order or charge-density wave is sought.", "check_against_measurements": {"summary": "Against the shear modes of few-layer graphene, hBN and 18 stacks of chalcogenides, measured by Raman scattering or pump and probe, the mean shear stiffness was 38% off in a change between two of them, and it met the check's bar only without Bi₂Te₃ (Zhao et al., 2014), which had been set aside beforehand. It was too low in every case, and by 26 to 62% in the tellurides, among them MnBi₂Te₄ (Bartram et al., 2022), the only magnet or ternary, and one crystal's softer direction was threefold off (Froehlicher et al., 2017). Against breathing modes the normal stiffness was too low in 17 of 20 crystals, and most of its error is from Bi₂Te₃ and MnBi₂Te₄, whose measurements others contradict. The gap was 0.15 Å wider on average than 26 bulk crystals' (Crystallography Open Database), or 0.08 Å without the four whose outermost atoms are pnictogens. The work of separation missed its bar, and at 0.19 J/m² off in a change did no better than predicting none.", "properties": {"shear stiffness": {"bar": "met", "least_change_taken_as_resolved": "40%"}, "normal stiffness": {"bar": "missed, with an error in a change of 76% on all 20 crystals, against a bar of 28%, and 104% for predicting no change", "least_change_taken_as_resolved": "80%"}, "gap between the layers": {"bar": "missed, with an error in a change of 0.33 Å, against a bar of 0.15, and 0.64 for predicting no change", "least_change_taken_as_resolved": "0.35 Å"}}, "failed": {"work of separation": "an error in a change of 0.19 J/m², against a bar of 0.10 and 0.19 for predicting no change"}}, "start": "The layers began as they lie in a library's structure of the crystal, which a learned potential had relaxed. Their gap began at 3.40 Å. Once relaxed, they were pressed 1.2 Å closer and relaxed again, which led to the same energy, within 0.002 J/m².", "spins": "The calculation has no spin polarisation.", "k_mesh": [16, 16], "values": {"normal_stiffness_GPa_per_nm": 45.2, "breathing_mode_per_cm": 21.4, "breathing_mode_share_of_rigid_motion": 0.99, "shear_stiffness_GPa_per_nm": 8.8, "shear_modes_per_cm": [8.9, 8.9], "gap_between_outermost_nuclei_angstrom": 3.05, "nearest_atoms": "S–S", "nearest_distance_angstrom": 3.77, "work_of_separation_J_per_m2": 0.26, "rigid_pull_angstrom_and_J_per_m2": [[-0.359, 0.0496], [-0.179, 0.0102], [0.001, 0.0], [0.181, 0.0071], [0.361, 0.0235], [0.541, 0.0441], [0.721, 0.0658], [0.901, 0.0869], [1.081, 0.1065]], "one_layer_as_it_lies_in_the_joint": {"method": "HSE06 plus r²SCAN's spin–orbit shift", "band_gap_eV": 1.58}, "bilayer": {"method": "HSE06 plus r²SCAN's spin–orbit shift", "band_gap_eV": 1.51}}, "structure_before_relaxing": {"lattice_angstrom": [[3.9453, 0.0, 0.0], [-1.9727, 3.4167, 0.0], [0.0, 0.0, 37.8]], "symbols": ["Cd", "S", "S", "In", "Ga", "S", "S", "Cd", "S", "S", "Ga", "In", "S", "S"], "positions_angstrom": [[0.0, 0.0, 12.276], [1.973, 1.139, 13.686], [0.0, 2.278, 10.878], [1.973, 1.139, 16.08], [0.0, 2.278, 8.665], [0.0, 2.278, 17.201], [1.973, 1.139, 7.751], [0.0, 0.0, 25.524], [1.973, 1.139, 26.922], [0.0, 2.278, 24.114], [1.973, 1.139, 29.135], [0.0, 2.278, 21.72], [0.0, 2.278, 30.049], [1.973, 1.139, 20.599]], "layer": [0, 0, 0, 0, 0, 0, 0, 1, 1, 1, 1, 1, 1, 1]}, "structure": {"lattice_angstrom": [[3.8472, 0.0, 0.0], [-1.9236, 3.3317, 0.0], [0.0, 0.0, 37.8]], "symbols": ["Cd", "S", "S", "In", "Ga", "S", "S", "Cd", "S", "S", "Ga", "In", "S", "S"], "positions_angstrom": [[0.0, 0.0, 12.416], [1.924, 1.111, 13.85], [0.0, 2.221, 10.987], [1.924, 1.111, 16.223], [0.0, 2.221, 8.802], [0.0, 2.221, 17.375], [1.924, 1.111, 7.877], [0.0, 0.0, 25.383], [1.924, 1.111, 26.812], [0.0, 2.221, 23.949], [1.924, 1.111, 28.997], [0.0, 2.221, 21.576], [0.0, 2.221, 29.922], [1.924, 1.111, 20.424]], "layer": [0, 0, 0, 0, 0, 0, 0, 1, 1, 1, 1, 1, 1, 1]}, "run_times": ["r²SCAN+rVV10 relaxation of the lattice in the DFT code, 2 runs (14 atoms): 94 to 136 s each on 16 vCPUs (AMD EPYC, Intel Xeon).", "r²SCAN+rVV10 relaxation, 3 runs (7 to 14 atoms): 11 to 41 s each on 16 vCPUs (AMD EPYC).", "r²SCAN+rVV10 single points, 9 runs (14 atoms): 68 to 896 s each on 16 vCPUs (AMD EPYC, Intel Xeon).", "r²SCAN+rVV10 band edges, 4 runs (7 to 14 atoms): 4 to 11 s each on 16 vCPUs (AMD EPYC).", "r²SCAN spin–orbit band edges (7 atoms): 46 s on 16 vCPUs (Intel Xeon).", "HSE06 band edges, 2 runs (7 to 14 atoms): 19 to 43 s each on 16 vCPUs (AMD EPYC).", "r²SCAN spin–orbit band edges (14 atoms): 40 s on 60 vCPUs (Intel Xeon)."]}